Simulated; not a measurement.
{"formula": "CaB3O4(OH)3·H2O", "space_group": "P2_1/c", "property": "band gap", "method": {"name": "HSE06, without phonons or spin–orbit coupling, but for the values that name the coupling", "program": "dft"}, "notes": ["HSE06's band edges were sought on its k-mesh, at points where the ground state's bands lie at or near their edges, and where its own levels pointed to a narrower gap. So a place that symmetry doesn't fix is usually taken from those bands, and is only rough.", "Coordinates of k are in the reciprocal axes of the conventional cell."], "values": {"band_gap_eV": 7.61, "gap_type": "indirect", "valence_top_at": "near k = (0.44, 0, 0.22)", "conduction_bottom_at": "Γ", "least_direct_gap_eV": 7.67, "least_direct_gap_at": "Γ", "band_gap_with_spin_orbit_eV": 7.61}, "structure": {"cell": {"a": 6.054, "b": 11.251, "c": 8.78, "beta": 111.47}, "sites": [["Ca", "4e", 0.2332, 0.2058, 0.1335], ["H", "4e", 0.1785, 0.6058, 0.2983], ["H", "4e", 0.2077, 0.031, 0.5803], ["H", "4e", 0.2843, 0.527, 0.5175], ["H", "4e", 0.3627, 0.0781, 0.4144], ["H", "4e", 0.4823, 0.0305, 0.8206], ["B", "4e", 0.0077, 0.0533, 0.7229], ["B", "4e", 0.1858, 0.7105, 0.6682], ["B", "4e", 0.336, 0.6693, 0.9652], ["O", "4e", 0.0137, 0.1464, 0.8442], ["O", "4e", 0.0409, 0.5646, 0.3022], ["O", "4e", 0.1853, 0.7458, 0.0236], ["O", "4e", 0.2103, 0.081, 0.6728], ["O", "4e", 0.2203, 0.5553, 0.9142], ["O", "4e", 0.3585, 0.7321, 0.8175], ["O", "4e", 0.3795, 0.017, 0.1144], ["O", "4e", 0.4266, 0.1586, 0.4137]], "relaxed_in": "r²SCAN", "starting_structure": "a calculated one from the Materials Project"}, "ground_state": {"method": "r²SCAN", "program": "dft", "energy_above_hull_meV_per_atom": 3, "band_gap_eV": 6.39, "magnetic_order": "none"}, "notes_on_the_results": {"notes": ["Spin–orbit coupling doesn't change the gap in r²SCAN on this structure, and so is taken not to change HSE06's."], "on_the_method": {"known_error": "In our tests on 19 crystals other than halides to which it gave over 6 eV, HSE06 missed the measured gap, mostly an edge of absorption, by 0.65 eV on average, and was usually too narrow."}}, "run_times": {"this_property": ["HSE06 single point with band energies (68 atoms, 12 k-points, bands at 7 k-points): 36 s on 16 vCPUs (AMD EPYC).", "r²SCAN+SOC single point with band energies (68 atoms, 20 k-points, with a search for the band edges over many further k-points): 42 s on 16 vCPUs (AMD EPYC).", "Together these used 21 vCPU-minutes.", "Of these, the runs added for a study of the band edges with spin–orbit coupling (methods run: r²SCAN+SOC) used 11 vCPU-minutes.", "A calculation may also rest on runs that weren't added for it."]}}